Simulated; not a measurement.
{"formula": "Ag2BiSnSe4", "space_group": "R3m", "property": "Mössbauer parameters", "of": {"nucleus": "119Sn"}, "method": {"name": "r²SCAN", "program": "dft", "known_error": "In our tests its isomer shifts missed 27 measured ones by 0.12 mm/s on average, and its splittings were typically a quarter off, and too large for tin(II)."}, "notes": ["The parameters are for atoms at rest. Velocities are for the γ ray of 23.87 keV. The splitting has the sign of eQVzz, for the excited level's tabulated quadrupole moment Q of −132 mb (Stone, IAEA, INDC(NDS)-0833, 2021).", "The isomer shift is against CaSnO₃ or SnO₂, from the density at the nucleus by a straight line that is fitted to the measured shifts of 27 sites. How well it ranks similar crystals hasn't been tested.", "Spin–orbit coupling is left out, which can move the gradients at and beside Bi and Sn. In our tests it moved some heavy elements' by next to nothing, and Bi's in Bi₂Se₃ by over half."], "values": {"sites": {"Sn": {"isomer_shift_mm_per_s": 3.35, "quadrupole_splitting_mm_per_s": -0.07, "Vzz_1e21_V_per_m2": 0.9, "asymmetry": 0, "Vzz_axis": "along c"}}}, "structure": {"cell": {"a": 4.109, "c": 40.212}, "sites": [["Ag", "3a", 0, 0, 0], ["Ag", "3a", 0, 0, 0.2665], ["Bi", "3a", 0, 0, 0.512], ["Sn", "3a", 0, 0, 0.7503], ["Se", "3a", 0, 0, 0.1332], ["Se", "3a", 0, 0, 0.3783], ["Se", "3a", 0, 0, 0.6331], ["Se", "3a", 0, 0, 0.8877]], "relaxed_in": "r²SCAN", "starting_structure": "a calculated one from the Alexandria database"}, "ground_state": {"method": "r²SCAN", "program": "dft", "energy_above_hull_meV_per_atom": 72, "magnetic_order": "none"}, "notes_on_the_results": {"notes": ["By Löwdin's projections, Sn's valence shell holds 1.80 s and 1.81 p electrons, of which the p orbital along the axis of Vzz holds 0.61 electrons, and the two across it 0.60 each on average. These counts move charge from anions to cations, so they compare only between sites with like neighbours, and to about 0.03 electron. In our tests an imbalance of under 0.2 electron followed the gradient poorly. In a few test crystals an s electron was worth about +3.6 mm/s of shift, and a p electron −0.4."]}, "run_times": {"this_property": ["r²SCAN single point with electric field gradients, 2 runs (8 atoms): 16 s (1,024 k-points) and 27 s (2,000 k-points) on 16 vCPUs (AMD EPYC).", "r²SCAN single point (8 atoms, 432 k-points): 41 s on 4 vCPUs (AMD EPYC).", "Together these used 14 vCPU-minutes."]}}